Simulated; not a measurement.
{"formula": "NaAgSnBr4", "space_group": "Imma", "property": "refractive index and optical absorption", "method": {"name": "r²SCAN+rVV10 by independent particles, moved to HSE06's gap, without excitons, local fields, phonons or spin–orbit coupling", "program": "dft", "known_error": "In our tests on 54 crystals with direct gaps over 1.2 eV, it missed the refractive index measured below the gap by 3% on average, while Abbe numbers were about a quarter too high, and absorption near the edge was often only half the measured."}, "notes": ["The onsets share the error of HSE06's gap. In our tests on 80 compounds of Cu or Ag, HSE06 missed the measured gap by 0.35 eV on average, and was usually too narrow.", "Coordinates of k are in the reciprocal axes of the conventional cell.", "The remaining notes are on the crystal's structure and ground state.", "r²SCAN+rVV10 puts Cu's and Ag's filled d levels too high, so such a compound's gap is typically 1 to 2 eV too narrow, and can close."], "caution": "Some of these results are doubtful; see the notes after them.", "values": {"refractive_index_at_long_wavelengths": 2.07, "electronic_permittivity": 4.29, "refractive_index_at_589_nm": 2.18, "refractive_index_at_589_nm_by_polarisation": {"along a": 2.17, "along b": 2.19, "along c": 2.18}, "birefringence_at_long_wavelengths": 0.025, "birefringence_at_589_nm": 0.021, "abbe_number": 13, "onset_of_direct_absorption_at_1_per_μm_eV": 3.25, "onset_above_band_gap_eV": 0.16, "onset_of_direct_absorption_at_10_per_μm_eV": 3.69, "direct_absorption_at_589_nm_per_μm": 0, "efficiency_of_an_ideal_solar_cell_0.5_μm_thick_by_direct_absorption_percent": 2.4}, "structure": {"cell": {"a": 8.369, "b": 8.677, "c": 11.882}, "sites": [["Na", "4c", 0.25, 0.25, 0.25], ["Ag", "4e", 0, 0.25, 0.6472], ["Sn", "4a", 0, 0, 0], ["Br", "8h", 0, 0.0184, 0.2481], ["Br", "8i", 0.2475, 0.25, 0.0004]], "relaxed_in": "r²SCAN+rVV10", "starting_structure": "a calculated one from the Alexandria database"}, "ground_state": {"method": "r²SCAN+rVV10", "program": "dft", "energy_above_hull_meV_per_atom": 45, "magnetic_order": "none"}, "notes_on_the_results": {"notes": ["Every transition is moved up by 0.56 eV, which makes the least direct gap 3.24 eV, as in HSE06. The band gap in HSE06 is 3.09 eV, and without phonons nothing is absorbed between the two.", "The transition across r²SCAN+rVV10's least direct gap, at the zone-boundary point k = (0.5, 0, 0.5), is allowed: its Kane energy 2|p|²/m is 1.06 eV, as a mean over polarisations (2.1 along a, 0.00 along b and 1.1 along c).", "Some polarisation reaches 1 per μm at 3.24 eV, and at 3.58 eV all of them do, a spread of 0.34 eV. By axis, it is first reached at 3.24 eV along a, 3.58 eV along b and 3.25 eV along c.", "Up to 10 eV, the mean ε₂, smoothed by 0.1 eV, has peaks of 7.3 at 4.8 eV and 4.6 at 5.5 eV.", "Sunlight (AM1.5G) offers 1.4 mA/cm² above the band gap of 3.09 eV, of which a film 500 nm thick on a mirror, with no reflection at its front, absorbs 0.9 by direct transitions. With only the radiative loss of a perfect absorber with that gap, a film's efficiency would be 2.4%.", "Spin–orbit coupling, which is left out, narrows the least direct gap by 0.06 eV, and may move the onsets by as much."]}, "run_times": {"this_property": ["HSE06 single point with band energies (14 atoms, 3×3×3 k-mesh, bands at 7 k-points): 33 s on 16 vCPUs (Intel Xeon).", "r²SCAN+rVV10 single point with independent-particle optics (14 atoms, 48 k-points, 146 bands, k·p interpolation between the k-points): 2.6 min on 4 vCPUs (Intel Xeon).", "r²SCAN+rVV10 single point with independent-particle optics (14 atoms, 48 k-points, 1 k-point for the optics, 32 empty bands): 63 s on 4 vCPUs (Intel Xeon).", "Together these used 23 vCPU-minutes."]}}